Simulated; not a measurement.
{"formula": "BaRhPt", "space_group": "Imma", "property": "electric field gradients and quadrupole couplings", "method": {"name": "r²SCAN", "program": "dft", "known_error": "These runs use's own PAW data, which differ from the ground state's."}, "notes": ["The gradients are for atoms at rest. Vzz is the tensor's principal value of largest size. A coupling is the size of eQVzz/h, for the isotope's tabulated quadrupole moment Q (Stone, IAEA, INDC(NDS)-0833, 2021).", "Spin–orbit coupling is left out, which can move the gradients at and beside Pt. In our tests it moved some heavy elements' by next to nothing, and Bi's in Bi₂Se₃ by over half.", "We haven't compared a gradient at Pt with measurement, so the known error doesn't cover it."], "caution": "Some of these results are doubtful; see the notes after them.", "structure": {"cell": {"a": 5.556, "b": 5.613, "c": 7.935}, "sites": [["Ba", "4e", 0, 0.25, 0.626], ["Rh", "4a", 0, 0, 0], ["Pt", "4c", 0.25, 0.25, 0.25]], "relaxed_in": "r²SCAN", "starting_structure": "a calculated one from the Alexandria database"}, "values": {"sites": {"Ba": {"Vzz_1e21_V_per_m2": -0.71, "asymmetry": 0.72, "isotope": "137Ba", "quadrupole_coupling_size_MHz": 4.08, "highest_NQR_line_MHz": 2.21}, "Rh": {"Vzz_1e21_V_per_m2": -6.02, "asymmetry": 0.2}, "Pt": {"Vzz_1e21_V_per_m2": -29.1, "asymmetry": 0.1, "Vzz_axis": "at 33° to its shortest bond (to Pt)"}}}, "ground_state": {"method": "r²SCAN", "program": "dft", "energy_above_hull_meV_per_atom": 32, "magnetic_order": "none"}, "notes_on_the_results": {"notes": ["Among the atoms of Pt, Vzz lies along 2 different directions.", "By Löwdin's projections in the DFT code, Pt's d orbitals hold 8.99 electrons, and dxy + dx²−y² − (dxz + dyz)/2 − dz² is +0.19, with z along the axis of Vzz. These counts move charge from anions to cations, so they compare only between sites with like neighbours, and to about 0.03 electron. A positive imbalance makes Vzz more positive, but uneven p orbitals, which aren't counted, often outweigh it.", "The gradient at Pt is what is left of large parts that cancel.", "At Ba and Rh, a coarser mesh of k-points may change the gradient by up to a quarter, or by 0.04 × 10²¹ V/m² where it is small."]}, "run_times": {"this_property": ["r²SCAN single point with electric field gradients (6 atoms, 15×15×15 k-mesh): 1.8 min on 4 vCPUs (Intel Xeon).", "r²SCAN single point with electric field gradients on a coarser k-mesh as a check (6 atoms, 1,536 k-points): 29 s on 4 vCPUs (Intel Xeon).", "r²SCAN single point (6 atoms, 9×9×9 k-mesh): 32 s on 4 vCPUs (Intel Xeon).", "Together these used 11 vCPU-minutes."]}}